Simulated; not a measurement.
{"formula": "Mg2CuGa2", "space_group": "C2/m", "property": "plasma frequency and Fermi velocity", "method": {"name": "r²SCAN", "program": "The DFT code and BoltzTraP2 26.3.1", "known_error": "In our tests on 28 metals, its plasma frequencies missed the measured ones by 13% in the median and were mostly too high, most of all in the magnets Fe and FeSn, at 1.7 and 2.6 times the measured."}, "notes": ["BoltzTraP2 interpolated the bands from 6619 irreducible k-points. The sums over the Fermi surface are at 300 K, without spin–orbit coupling. The plasma frequency is Drude's, unscreened. All electrons are taken to have one mean free path λ, which isn't calculated. Correlations that make electrons heavier are left out."], "values": {"plasma_frequency_eV": 6.31, "rms_fermi_velocity_1e5_m_per_s": 8.97, "resistivity_times_mean_free_path_1e-16_ohm_m2": 11.7, "lowest_plasma_frequency_eV": 5.58, "highest_plasma_frequency_eV": 6.77, "resistivity_times_mean_free_path_along_best_axis_1e-16_ohm_m2": 10.4, "resistivity_times_mean_free_path_along_worst_axis_1e-16_ohm_m2": 14.0}, "structure": {"cell": {"a": 9.713, "b": 4.171, "c": 9.633, "beta": 116.02}, "sites": [["Mg", "4i", 0.0065, 0, 0.3304], ["Mg", "4i", 0.1832, 0, 0.1047], ["Cu", "4i", 0.2801, 0, 0.6574], ["Ga", "4i", 0.3514, 0, 0.4329], ["Ga", "4i", 0.4737, 0, 0.1173]], "relaxed_in": "r²SCAN", "starting_structure": "a calculated one from the Alexandria database"}, "ground_state": {"method": "r²SCAN", "program": "dft", "energy_above_hull_meV_per_atom": 39, "magnetic_order": "none"}, "notes_on_the_results": {"notes": ["The plasma frequency is 6.77 eV along b, 6.52 at 8° from c and 5.58 at 8° from the normal to the bc plane, with a root mean square of 6.31. On their own k-mesh, these sums have 0.33 states per eV and atom at the Fermi level.", "The resistivity times λ is 10.4 × 10⁻¹⁶ Ω m² along b, 11.3 at 5° from c and 14.0 at 5° from the normal to the bc plane, with a harmonic mean of 11.7."]}, "run_times": {"this_property": ["r²SCAN single point with band energies, 13 runs (10 atoms, 288 k-points): from 11 s (bands at 134 k-points) to 38 s (bands at 1,655 k-points) on 16 vCPUs, summing to 5.2 min.", "BoltzTraP2, band interpolation and Boltzmann transport, 4 runs (10 atoms, 6 bands): from 15 s (134 irreducible k-points) to 51 s (2,482 irreducible k-points) on 4 vCPUs (AMD EPYC), summing to 1.7 min.", "BoltzTraP2, band interpolation and Boltzmann transport (10 atoms, 6 bands, 6,619 irreducible k-points): 5.3 min on 32 vCPUs (AMD EPYC).", "Together these used 4.3 vCPU-hours."]}}